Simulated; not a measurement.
{"formula": "K2TaPN4", "space_group": "I-4", "property": "band gap", "method": {"name": "HSE06, without phonons or spin–orbit coupling, but for the values that name the coupling", "program": "dft", "known_error": "In our tests on crystals other than halides to which it gave 4 to 6 eV, HSE06 missed 14 measured band gaps by 0.4 eV on average, nearly always too narrow, and 28 edges of absorption by as much, either way."}, "notes": ["The change that spin–orbit coupling makes to the gap is from HSE06 made self-consistent with it."], "structure": {"cell": {"a": 5.626, "c": 8.03}, "sites": [["K", "2a", 0, 0, 0], ["K", "2c", 0, 0.5, 0.25], ["Ta", "2b", 0, 0, 0.5], ["P", "2d", 0, 0.5, 0.75], ["N", "8g", 0.0723, 0.2722, 0.6341]], "relaxed_in": "r²SCAN", "starting_structure": "a calculated one from the Open Quantum Materials Database"}, "values": {"band_gap_eV": 4.09, "gap_type": "direct", "valence_top_at": "Γ", "conduction_bottom_at": "Γ", "least_direct_gap_eV": 4.09, "band_gap_with_spin_orbit_eV": 4.08, "least_direct_gap_with_spin_orbit_eV": 4.08}, "ground_state": {"method": "r²SCAN", "program": "dft", "energy_above_hull_meV_per_atom": 0, "band_gap_eV": 3.38, "band_gap_with_spin_orbit_eV": 3.35, "magnetic_order": "none"}, "run_times": {"this_property": ["HSE06 single point with band energies, 2 runs (8 atoms): 7 s (4×4×4 k-mesh, bands at 2 k-points) and 8 s (3×3×3 k-mesh, bands at 1 k-point) on 16 vCPUs (AMD EPYC).", "HSE06+SOC single point with band energies (8 atoms, 3×3×3 k-mesh, bands at 1 k-point): 37 s on 16 vCPUs (AMD EPYC).", "Together these used 14 vCPU-minutes."]}}